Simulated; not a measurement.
{"fragment": "N2H4", "formula": "H4N2", "covered_by": "(Cp)*, 3 in the cell, or 1.9 a nm²", "abbreviations": {"Cp": "cyclopentadienyl, C5H5"}, "face": "Rh(111)", "about": "Part of a network of reactions for the thermal atomic layer deposition of Rh on itself. The slab was cut from the crystal at rev-vdW-DF2's lattice (a = 3.811 Å), and is 6.6 Å thick, with its lowest 50% of atoms held. In rev-vdW-DF2's tests of this slab with Cl, CO and an adatom, a finer k-mesh than the energies' moved an energy of adsorption by up to 0.01 eV (0.6%), a wider cell (where the site was the same) by 0.04 eV (2.1%), and more held layers by 0.06 eV (3.0%), where the percentages are of those energies' mean size. The clean slab has no moment in rev-vdW-DF2, but r²SCAN+rVV10 has a magnetic state that is 3 meV an atom lower, which isn't used.", "method": "Plane-wave PAW DFT in our DFT code. rev-vdW-DF2 made the structures and vibrations, from starts that learned potentials proposed, and r²SCAN+rVV10, optB88-vdW and RPBE are single points on those structures. optB88-vdW is close kin to rev-vdW-DF2, so their agreement shows little. RPBE has no dispersion, so it binds large fragments too weakly, to the slab and to each other. A star marks what is adsorbed. Energies are electronic, with no zero-point energy unless they say so. PET-MAD ran with D3 dispersion. The slab is Rh100, with its lowest 50 atoms held, in a cell of 1.57 nm² by 22.5 Å, with a dipole correction. Its k-mesh is 2×2 shifted for structures and 3×3 for energies, which are extrapolated from a Gaussian smearing of 0.2 eV. Each energy had a search for lower electronic states. rev-vdW-DF2's also tested for a magnet, and the other methods have spin only where it found one. In a bond or a structure the slab's atoms are marked (s) and the layer's (l), and z is from the slab's highest atom under the layer alone. Atoms count as bonded within 1.22 times the sum of their covalent radii plus 0.1 Å, and hollows of different stacking aren't told apart. Wavenumbers are with the slab held still, so by the reduced mass the stretch of a bond to one of its atoms is too low, by up to about half where that atom is much the lighter. The layer is held still too, so the stretch of a heavy atom's bond to one of its light atoms can be several times too low. The layer's copies are spectators, and whatever the equation names is added to them. Every structure has that same count, which stay whole on the slab but are arranged anew, and its energy is taken against the layer alone, as its own search arranged it, which needn't be the lowest way. What is added can squeeze the spectators into the rest of a small cell, which can cost more than on a wide face at this coverage. Only a metal atom that is added, bare or in a complex, may bond to spectators, and not if one of its ligands is their like. Any other bond to one counts as another species, and so as another step. Whether such a layer would form, or last at a process's temperature, isn't tested here.", "the_layer_alone_in_rev-vdW-DF2": {"copies_by_their_bonds": {"C to 1 Rh (×5)": 3}}, "known_errors": ["Against 9 binding energies of H, O and small molecules on Ru, Rh and Ir, derived from measurements, the mean absolute error was 0.33 eV (29% of the mean size) in rev-vdW-DF2, 0.49 (43%) in r²SCAN+rVV10, 0.33 (29%) in optB88-vdW and 0.29 (25%) in RPBE. In rev-vdW-DF2, all of them were too strong. RPBE's error is mostly that of NH₃ and two alkanes, which it binds too weakly or not at all. In rev-vdW-DF2, 7 differences between them of over 0.2 eV (0.61 on average) were 25% off, and 100% had the right sign. So rev-vdW-DF2 missed our pass mark (0.2 eV and 25%, with differences under 50% off and 85% right in sign). Trends between faces are barely tested. No measured case had a halogen, a precursor or a large ligand, or was on Mo or a compound.", "That check is of clean faces. Among spectators only two values were checked, water's binding among O on Ru and CO's barrier to burning among O on Rh (with 0.44 of a layer, against the measured 0.5), and the mean absolute error was 0.18 eV (20% of the mean size) in rev-vdW-DF2, 0.33 (37%) in r²SCAN+rVV10, 0.18 (21%) in optB88-vdW and 0.27 (30%) in RPBE. These are too few for a pass.", "A lower arrangement may exist. A fragment that is no step's reactant has seldom had such a start.", "Of 161 random states and tops on covered faces, a search twice as long from another seed found one lower by over 0.1 eV for 29 (18%), by 1.12 eV at most, and only a higher one for 25. It found one for 1 of the 2 that had none.", "In 14 random cases with no spin in the narrower cells, VASP's r²SCAN+rVV10 gave the saddles' heights over their two ends within 0.008 eV of this program's on average (1.0% of their mean size), and 0.04 eV at worst."], "search": "The learned potential PET-MAD relaxed 73 starts, and then 32 changes to the lowest. Another learned potential relaxed the lowest again. DFT relaxed 4 of the proposed structures.", "reaction": "N2H4(g) → N2H4*", "its_energy_eV": {"covered": {"rev-vdW-DF2": -1.21, "r²SCAN+rVV10": -1.36, "optB88-vdW": -1.23, "RPBE": -0.39, "range": "0.97 eV, 93% of their mean size (0.15 eV without RPBE)", "signs": "agree"}, "clean": {"rev-vdW-DF2": -1.56, "r²SCAN+rVV10": -1.76, "optB88-vdW": -1.52, "RPBE": -0.6}}, "rise_from_the_clean_face_eV": {"rev-vdW-DF2": 0.35, "r²SCAN+rVV10": 0.4, "optB88-vdW": 0.29, "RPBE": 0.21, "range": "0.19 eV, 61% of their mean size (0.11 eV without RPBE)", "signs": "agree"}, "in_rev-vdW-DF2": {"bonded": "N to 1 Rh", "bonded_on_the_clean_face": "N to 1 Rh (×2)", "bonds_to_the_slab_Å": {"N4–Rh(s)": [2.11]}, "own_bonds_Å": {"N1–H2": 1.03, "N1–H3": 1.03, "N1–N4": 1.46, "N4–H5": 1.03, "N4–H6": 1.03}, "bader_charge_e": 0.16, "bader_charges_e": {"N1": -0.65, "H2": 0.35, "H3": 0.35, "N4": -0.65, "H5": 0.38, "H6": 0.38}, "work_function_eV": {"the_layer_alone": 4.02, "with_it": 3.89}, "wavenumbers_cm-1": "47 81 109 220 274 399 554 889 1056 1088 1173 1419 1553 1602 3204 3265 3312 3383", "to_the_nearest_spectators_Å": ["H2–H(l) 2.86", "H2–H(l) 3.71", "H5–H(l) 3.82"], "structure_Å": "N1 0.00 0.00 2.77; H2 -0.50 -0.82 2.38; H3 0.95 -0.10 2.37; N4 -0.57 1.13 2.05; H5 -1.55 1.23 2.36; H6 -0.07 1.97 2.36; Rh(s) -0.58 1.13 -0.07; H(l) 0.68 -3.42 2.38; H(l) -3.94 -2.23 2.37; H(l) -5.19 2.36 2.38"}, "notes": ["Some of the clean face's values are from a cell of another width."], "run_times": ["a search for a fragment's layers with the learned potential PET-MAD (160 atoms): 1,438 s on 16 vCPUs (AMD EPYC).", "anneals by molecular dynamics, and relaxations with a learned potential, and not DFT (130 atoms): 100 s on one shared H100.", "relaxations with a learned potential, and not DFT, 2 runs (130 to 136 atoms): 1 to 2 s each on one shared H100.", "rev-vdW-DF2 relaxation of a slab in our DFT code, 8 runs (130 to 136 atoms): 118 to 389 s each on 16 vCPUs (AMD EPYC).", "rev-vdW-DF2 single point on a slab in our DFT code, with a search for lower electronic states, 5 runs (130 to 136 atoms): 82 to 1,053 s each on 16 vCPUs (AMD EPYC).", "a search for a fragment's poses with the learned potential PET-MAD (106 atoms): 312 s on 16 vCPUs (AMD EPYC).", "a search for a fragment's poses among spectators with the learned potential PET-MAD (136 atoms): 561 s on 16 vCPUs (Intel Xeon).", "r²SCAN+rVV10 single point on a slab in our DFT code, with a search for lower electronic states, 2 runs (130 to 136 atoms): 303 to 442 s each on 16 vCPUs (AMD EPYC).", "optB88-vdW single point on a slab in our DFT code, with a search for lower electronic states, 2 runs (130 to 136 atoms): 135 to 140 s each on 16 vCPUs (AMD EPYC, Intel Xeon).", "RPBE single point on a slab in our DFT code, with a search for lower electronic states, 2 runs (130 to 136 atoms): 123 to 249 s each on 16 vCPUs (AMD EPYC, Intel Xeon).", "rev-vdW-DF2 force constants of an adsorbate by finite differences in our DFT code (136 atoms): 1,457 s on 16 vCPUs (AMD EPYC)."]}